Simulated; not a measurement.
{"formula": "YPt5Al2", "space_group": "I4/mmm", "property": "surface energy and work function", "of": {"face": "(1 0 3)", "termination": "half a plane of Y, with Pt at 0.21 Å beneath it as cut"}, "method": {"name": "r²SCAN on a slab", "program": "dft", "known_error": "In our r²SCAN tests, work functions were 0.2 eV too low on average and up to 0.7 (37 faces of 16 crystals), and five elements' mean surface energies within 21% of measurement; compounds' are untested."}, "notes": ["The surface stress is rough: in our test on one face of a metal, it went from 0.8 to 1.9 N/m with the mesh and the thickness.", "The cut leaves half of one plane on each side, and a face that ends in a whole plane can have very different values.", "The cut breaks 20.1 Pt–Al (2.57 to 2.61 Å), 15.1 Pt–Pt (2.89 to 2.99 Å), 15.1 Y–Pt (2.89 to 2.99 Å) and 5.0 Al–Al (2.89 Å) bonds per nm², for the two new faces together.", "The slab is bare and stoichiometric. A learned potential (PET-OMat) chose its cut and starting positions, from which r²SCAN relaxed it. A reconstruction may have been missed, and no other thickness was tried.", "The values leave out spin–orbit coupling."], "values": {"surface_energy_J_per_m2": 1.97, "work_function_eV": 3.7, "tensile_surface_stress_averaged_over_directions_N_per_m": 2.5, "outer_atoms_move_out_from_slab_middle_A": {"Y": -0.15}}, "structure": {"cell": {"a": 4.092, "c": 15.086}, "sites": [["Y", "2a", 0, 0, 0], ["Pt", "2b", 0, 0, 0.5], ["Pt", "8g", 0, 0.5, 0.1443], ["Al", "4e", 0, 0, 0.2522]], "relaxed_in": "r²SCAN", "starting_structure": "a calculated one from the Materials Cloud three-dimensional crystals database, as copied in the data set Massive Atomic Diversity", "slab": {"atoms": 64, "thickness_A": 12.7, "surface_cell": {"a": 8.18, "b": 9.94, "gamma": 101.9}}}, "ground_state": {"method": "r²SCAN", "program": "dft", "energy_above_hull_meV_per_atom": 0, "magnetic_order": "none"}, "notes_on_the_results": {"notes": ["Another cut of this face gives 1.95 J/m², as the mean of its two sides."]}, "run_times": {"this_property": ["The learned potential PET-OMat, first guess at the structure, which DFT may not use (8 atoms): 9 s on 4 vCPUs (Intel Xeon).", "The learned potential PET-OMat, screening and relaxations of candidate slabs, 4 runs (at most 112 atoms): from 30 s (1 face) to 4.0 min (14 faces) on 16 vCPUs (AMD EPYC), summing to 5.9 min.", "r²SCAN relaxation in a fixed cell, 7 runs (cell with vacuum): from 16 s (16 atoms, 81 k-points, 4 steps) to 1.9 min (32 atoms, 36 k-points, 4 steps) on 16 vCPUs (AMD EPYC), summing to 9.7 min.", "r²SCAN single point, 4 runs: from 38 s (16 atoms, 196 k-points, cell with vacuum) to 2.0 min (8 atoms, 1,764 k-points) on 4 vCPUs (AMD EPYC), summing to 5.3 min.", "r²SCAN single point, 8 runs: from 49 s (16 atoms, 833 k-points) to 2.3 min (64 atoms, 42 k-points, cell with vacuum) on 16 vCPUs (AMD EPYC), summing to 13 min.", "Together these used 8.1 vCPU-hours.", "These runs were for 7 cuts of its faces together."]}}